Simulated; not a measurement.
{"material": "Al(001) on SnO₂(110) (rutile structure)", "family": "metal films on ceramics with which they would react", "design": {"metal": "Al(001)", "substrate": "SnO2(110)"}, "interface": "Al(001) on SnO₂(110) (rutile structure)", "metal_structure": "fcc", "model": "A clean film on a clean face, at 0 K. It is strained to a common cell with at least six of its atoms to a layer, and never to a smaller one or a multiple of that, even where the two lattices match, so it usually meets the face at many different sites. The work of adhesion is the work to part them, or twice the metal's surface energy if that is less. The contact angle follows from it by the Young–Dupré equation.", "method": "r²SCAN+rVV10 with PAW at 450 eV, in the DFT code. The learned potential PET-MAD searched for the face's reconstruction and the film's placing, and DFT relaxed the lowest that it found, with the ceramic's lower half held and the film's outer layers rigid. There is no dipole correction. Each material's crystal and surface energy, and an insulator's band edges, were calculated once beforehand, and aren't among this design's timed runs.", "check_against_measurements": {"summary": "This method failed its check. On 45 pairs that would react, changes in the work of adhesion were 1.3 J/m² from those of liquid drops, mostly read at second hand, where 0.45 was allowed and predicting none gives 0.94. Under half of the large changes had the right sign. The drops' works were divided by 0.78, for temperature. A real drop lies on the products of its reaction, while this film lies on the unreacted crystal. The angle was not scored, and the height and any barrier are unchecked.", "properties": {}}, "warnings": ["A barrier below about 1 eV may be no barrier at all, since r²SCAN's Fermi level stops near its own conduction edge, which lies up to 0.8 eV below HSE06's."], "caution": "Some of these results are doubtful; see the notes after them.", "work_of_adhesion_J_per_m2": 1.84, "work_to_part_J_per_m2": 1.84, "work_to_part_before_sides_relax_J_per_m2": 3.04, "work_to_part_by_PET_MAD_J_per_m2": 1.58, "given_back_as_sides_relax_J_per_m2": {"film": 0.13, "ceramic": 1.08}, "contact_angle_degrees": 58, "metal_surface_energy_J_per_m2": 1.2, "ceramic_surface_energy_mean_of_both_faces_J_per_m2": 1.61, "first_layer_above_highest_ceramic_atom_angstrom": 1.42, "first_layer_to_nearest_ceramic_atom": {"Al–O": {"least_angstrom": 1.77, "mean_angstrom": 2.43, "film_atoms": 11, "film_atoms_near_the_least": 6, "near_means_within_angstrom": 0.35}, "Al–Sn": {"least_angstrom": 2.98, "mean_angstrom": 3.29, "film_atoms": 11, "film_atoms_near_the_least": 5, "near_means_within_angstrom": 0.35}}, "in_the_top_angstrom_of_a_cell_of_the_bare_face": "1 O", "area_angstrom2": 85.8, "film_principal_strains": [0.0236, -0.0419], "angle_as_laid_between_film_shortest_in_plane_bond_and_face_shortest_repeat_degrees": 25.0, "k_mesh": [4, 2, 1], "electron_barrier_with_HSE06_edges_eV": -0.56, "ceramic_HSE06_gap_on_its_mesh_eV": 2.92, "barrier_range_over_the_middle_atoms_eV": 0.78, "barrier_definition": "The bulk's HSE06 conduction edge, lined up on the electrostatic potential at the slab's middle atoms, less the slab's r²SCAN+rVV10 Fermi level. The range is the span of those atoms' line-ups. That span is between single sites of a thin, relaxed slab, and isn't the mean's error. In 173 test designs the innermost atoms alone moved the mean by at most about 0.25 eV.", "bulk_HSE06_and_r2SCAN_edges_seconds_on_16_CPUs": 33, "structure_relaxed_by_PET_MAD": {"cell_angstrom": [[0.0, -6.395, 0.0], [13.424, -3.197, 0.0], [0.0, 0.0, 28.072]], "elements": ["O", "O", "O", "O", "Sn", "Sn", "Sn", "Sn", "Sn", "Sn", "Sn", "Sn", "O", "O", "O", "O", "O", "O", "O", "O", "O", "O", "O", "O", "O", "O", "O", "O", "Sn", "Sn", "Sn", "Sn", "Sn", "Sn", "Sn", "Sn", "O", "O", "O", "O", "O", "O", "O", "O", "O", "O", "O", "O", "O", "O", "O", "O", "Sn", "Sn", "Sn", "Sn", "Sn", "Sn", "Sn", "Sn", "O", "O", "O", "O", "O", "O", "O", "O", "O", "O", "O", "O", "Al", "Al", "Al", "Al", "Al", "Al", "Al", "Al", "Al", "Al", "Al", "Al", "Al", "Al", "Al", "Al", "Al", "Al", "Al", "Al", "Al", "Al", "Al", "Al", "Al", "Al", "Al", "Al", "Al", "Al", "Al", "Al", "Al", "Al", "Al", "Al", "Al", "Al", "Al", "Al", "Al", "Al", "Al", "Al"], "positions_angstrom": [[3.355, -6.395, 5.5], [3.355, -3.197, 5.5], [10.067, -6.395, 5.5], [10.067, -3.197, 5.5], [6.712, -6.395, 6.886], [6.712, -3.198, 6.886], [13.423, -6.395, 6.886], [13.423, -3.198, 6.886], [3.356, -4.796, 6.672], [3.356, -1.599, 6.672], [10.068, -4.796, 6.672], [10.068, -7.994, 6.672], [1.244, -4.796, 6.657], [1.244, -1.599, 6.657], [7.956, -4.796, 6.657], [7.956, -7.994, 6.657], [5.467, -4.796, 6.657], [5.467, -1.599, 6.657], [12.179, -4.796, 6.657], [12.179, -7.994, 6.657], [3.356, -6.395, 8.12], [3.356, -3.198, 8.12], [10.068, -6.395, 8.12], [10.068, -3.198, 8.12], [6.712, -6.395, 8.879], [6.712, -3.197, 8.879], [13.423, -6.395, 8.879], [13.423, -3.197, 8.879], [3.356, -6.395, 10.178], [3.356, -3.197, 10.178], [10.068, -6.395, 10.178], [10.068, -3.197, 10.178], [6.712, -4.796, 10.178], [6.712, -1.599, 10.178], [0.0, -1.599, 10.178], [0.0, -4.796, 10.178], [4.66, -4.796, 10.178], [4.66, -1.599, 10.178], [11.371, -4.796, 10.178], [11.371, -7.994, 10.178], [2.052, -4.796, 10.178], [2.052, -1.599, 10.178], [8.764, -4.796, 10.178], [8.764, -7.994, 10.178], [6.684, -6.402, 11.514], [6.666, -3.192, 11.534], [-0.015, -3.2, 11.538], [-0.039, -0.002, 11.534], [3.44, -6.378, 12.253], [3.436, -3.169, 12.22], [10.142, -6.411, 12.262], [10.188, -3.187, 12.222], [6.792, -6.393, 13.572], [6.754, -3.206, 13.621], [13.515, -6.4, 13.618], [13.454, -3.215, 13.609], [3.392, -4.754, 13.448], [3.412, -1.577, 13.465], [10.088, -4.782, 13.447], [10.112, -8.011, 13.485], [1.388, -4.837, 13.418], [1.405, -1.572, 13.442], [8.089, -4.784, 13.336], [8.102, -8.018, 13.442], [5.397, -4.839, 13.627], [5.416, -1.558, 13.656], [12.101, -4.84, 13.632], [12.118, -7.986, 13.703], [3.352, -6.253, 15.042], [3.369, -3.14, 14.835], [9.891, -6.345, 15.012], [9.997, -3.209, 14.852], [15.338, -9.425, 16.264], [14.207, -6.943, 16.37], [13.157, -10.862, 16.389], [19.528, -11.235, 16.496], [18.073, -8.969, 16.436], [17.029, -12.62, 16.596], [22.999, -12.832, 16.587], [21.682, -9.697, 16.132], [20.309, -13.778, 16.382], [25.53, -11.65, 16.745], [24.374, -15.595, 16.537], [15.094, -11.715, 18.36], [13.879, -9.187, 18.633], [12.696, -6.528, 18.638], [18.766, -13.241, 18.574], [17.517, -10.63, 18.505], [16.309, -8.049, 18.476], [22.412, -14.738, 18.443], [21.198, -12.08, 18.495], [19.99, -9.452, 18.566], [24.839, -13.564, 18.548], [23.588, -10.894, 18.518], [15.702, -9.885, 20.577], [14.481, -7.269, 20.577], [13.261, -11.048, 20.577], [19.362, -11.339, 20.577], [18.142, -8.723, 20.577], [16.922, -12.501, 20.577], [23.024, -12.792, 20.577], [21.803, -10.176, 20.577], [20.583, -13.955, 20.577], [25.464, -11.629, 20.577], [24.244, -15.408, 20.577], [15.091, -11.775, 22.572], [13.871, -9.159, 22.572], [12.651, -6.543, 22.572], [18.752, -13.228, 22.572], [17.532, -10.612, 22.572], [16.312, -7.996, 22.572], [22.413, -14.682, 22.572], [21.193, -12.065, 22.572], [19.973, -9.449, 22.572], [24.854, -13.519, 22.572], [23.634, -10.903, 22.572]]}, "structure_relaxed_by_DFT": {"cell_angstrom": [[0.0, -6.395, 0.0], [13.424, -3.197, 0.0], [0.0, 0.0, 28.072]], "elements": ["O", "O", "O", "O", "Sn", "Sn", "Sn", "Sn", "Sn", "Sn", "Sn", "Sn", "O", "O", "O", "O", "O", "O", "O", "O", "O", "O", "O", "O", "O", "O", "O", "O", "Sn", "Sn", "Sn", "Sn", "Sn", "Sn", "Sn", "Sn", "O", "O", "O", "O", "O", "O", "O", "O", "O", "O", "O", "O", "O", "O", "O", "O", "Sn", "Sn", "Sn", "Sn", "Sn", "Sn", "Sn", "Sn", "O", "O", "O", "O", "O", "O", "O", "O", "O", "O", "O", "O", "Al", "Al", "Al", "Al", "Al", "Al", "Al", "Al", "Al", "Al", "Al", "Al", "Al", "Al", "Al", "Al", "Al", "Al", "Al", "Al", "Al", "Al", "Al", "Al", "Al", "Al", "Al", "Al", "Al", "Al", "Al", "Al", "Al", "Al", "Al", "Al", "Al", "Al", "Al", "Al", "Al", "Al", "Al", "Al"], "positions_angstrom": [[3.355, -6.395, 5.5], [3.355, -3.197, 5.5], [10.067, -6.395, 5.5], [10.067, -3.197, 5.5], [6.712, -6.395, 6.886], [6.712, -3.198, 6.886], [13.423, -6.395, 6.886], [13.423, -3.198, 6.886], [3.356, -4.796, 6.672], [3.356, -1.599, 6.672], [10.068, -4.796, 6.672], [10.068, -7.994, 6.672], [1.244, -4.796, 6.657], [1.244, -1.599, 6.657], [7.956, -4.796, 6.657], [7.956, -7.994, 6.657], [5.467, -4.796, 6.657], [5.467, -1.599, 6.657], [12.179, -4.796, 6.657], [12.179, -7.994, 6.657], [3.356, -6.395, 8.12], [3.356, -3.198, 8.12], [10.068, -6.395, 8.12], [10.068, -3.198, 8.12], [6.712, -6.395, 8.879], [6.712, -3.197, 8.879], [13.423, -6.395, 8.879], [13.423, -3.197, 8.879], [3.356, -6.395, 10.178], [3.356, -3.197, 10.178], [10.068, -6.395, 10.178], [10.068, -3.197, 10.178], [6.712, -4.796, 10.178], [6.712, -1.599, 10.178], [0.0, -1.599, 10.178], [0.0, -4.796, 10.178], [4.66, -4.796, 10.178], [4.66, -1.599, 10.178], [11.371, -4.796, 10.178], [11.371, -7.994, 10.178], [2.052, -4.796, 10.178], [2.052, -1.599, 10.178], [8.764, -4.796, 10.178], [8.764, -7.994, 10.178], [6.694, -6.4, 11.492], [6.679, -3.195, 11.516], [0.004, -3.202, 11.526], [-0.038, -0.001, 11.508], [3.408, -6.374, 12.234], [3.388, -3.177, 12.206], [10.112, -6.407, 12.24], [10.151, -3.191, 12.205], [6.764, -6.396, 13.561], [6.739, -3.212, 13.627], [13.506, -6.402, 13.634], [13.411, -3.22, 13.587], [3.368, -4.758, 13.45], [3.394, -1.578, 13.452], [10.062, -4.784, 13.444], [10.086, -8.008, 13.465], [1.364, -4.857, 13.459], [1.386, -1.556, 13.447], [8.066, -4.799, 13.336], [8.08, -8.007, 13.432], [5.374, -4.833, 13.561], [5.399, -1.572, 13.566], [12.074, -4.847, 13.58], [12.092, -7.982, 13.633], [3.38, -6.281, 15.037], [3.349, -3.141, 14.817], [9.87, -6.359, 15.012], [9.968, -3.205, 14.826], [15.493, -9.597, 16.383], [14.288, -7.044, 16.439], [13.206, -10.921, 16.424], [19.497, -11.304, 16.51], [18.134, -8.976, 16.383], [17.046, -12.596, 16.559], [22.98, -12.779, 16.55], [21.725, -9.828, 16.196], [20.373, -13.834, 16.43], [25.539, -11.677, 16.634], [24.396, -15.601, 16.489], [15.088, -11.733, 18.376], [13.862, -9.159, 18.567], [12.669, -6.513, 18.571], [18.767, -13.208, 18.528], [17.489, -10.588, 18.442], [16.319, -7.992, 18.424], [22.418, -14.702, 18.39], [21.184, -12.057, 18.472], [19.97, -9.428, 18.5], [24.836, -13.528, 18.484], [23.586, -10.868, 18.438], [15.693, -9.863, 20.494], [14.473, -7.246, 20.494], [13.253, -11.025, 20.494], [19.354, -11.316, 20.494], [18.134, -8.7, 20.494], [16.914, -12.479, 20.494], [23.015, -12.769, 20.494], [21.795, -10.153, 20.494], [20.574, -13.932, 20.494], [25.456, -11.607, 20.494], [24.236, -15.386, 20.494], [15.083, -11.752, 22.488], [13.863, -9.136, 22.488], [12.642, -6.52, 22.488], [18.744, -13.206, 22.488], [17.524, -10.589, 22.488], [16.303, -7.973, 22.488], [22.405, -14.659, 22.488], [21.185, -12.043, 22.488], [19.964, -9.427, 22.488], [24.846, -13.496, 22.488], [23.625, -10.88, 22.488]]}, "notes_on_the_results": {"known_limit": "The size of a negative barrier is unsure. Such a value says only that this method finds no barrier, with r²SCAN+rVV10's Fermi level above even HSE06's bulk conduction edge. Electrons can then enter the ceramic and bend its bands over 1 to 3 nm, so the value depends on the depth at which it's read, which here is the middle of a thin slab. On TiO₂ and titanates, and less so on NaTaO₃ and WO₃, a negative value may come more from the line-up than from bending, as it depends on which atoms place the edge. Which atoms place the edge correctly wasn't established.", "warnings": ["By PET-MAD's energies of known phases, these two would react, by 1.24 eV an atom. This is their contact before any new phase has grown."]}, "run_times": ["search of a film's placings with PET-MAD (116 atoms): 117 s on 16 vCPUs (AMD EPYC).", "r²SCAN+rVV10 relaxation of a slab, 5 runs (44 to 116 atoms): 54 to 784 s each on 16 vCPUs (Intel Xeon).", "r²SCAN+rVV10 levels of a slab (116 atoms): 152 s on 16 vCPUs (Intel Xeon)."]}